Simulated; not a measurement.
{"formula": "HgScF5", "space_group": "Immm", "property": "spin–orbit splittings at the band edges", "method": {"name": "r²SCAN with spin–orbit coupling", "program": "dft", "known_error": "In our tests on 11 semiconductors with no atom heavier than tellurium, r²SCAN's split-off energies were typically 5% under the measured ones (in Carrier and Wei, arXiv:cond-mat/0403409), while its gaps are usually too narrow, and its spin splittings have had only one test against measurement (Sakano et al., arXiv:1205.3005)."}, "notes": ["The bands, and so the gap, were made self-consistent with spin–orbit coupling, with no atom moved.", "The crystal has an inversion, which with time reversal keeps every level twofold, so no band's spins are split.", "Coordinates of k are in the reciprocal axes of the conventional cell.", "The remaining notes are on the crystal's structure and ground state.", "The gap of a halide in r²SCAN+rVV10 is typically 25 to 35% too narrow, by our tests.", "With spin–orbit coupling a gap in r²SCAN+rVV10 is usually too narrow, so it needn't be nearer the real one than the gap without."], "values": {"r²SCAN_gap_without_the_coupling_eV": 3.5, "r²SCAN_gap_with_the_coupling_eV": 3.38, "valence_top_at": "zone-boundary point k = (0.5, 0, 0.5)", "conduction_bottom_at": "Γ", "valence_spin_splitting_meV": 0, "valence_spin_splitting_coefficient_α_eV_Å": 0, "conduction_spin_splitting_meV": 0, "conduction_spin_splitting_coefficient_α_eV_Å": 0}, "structure": {"cell": {"a": 4.012, "b": 6.783, "c": 8.252}, "sites": [["Hg", "2a", 0, 0, 0], ["Sc", "2c", 0.5, 0.5, 0], ["F", "2d", 0.5, 0, 0.5], ["F", "4h", 0, 0.2959, 0.5], ["F", "4i", 0, 0, 0.2573]], "relaxed_in": "r²SCAN+rVV10", "starting_structure": "a calculated one from the Alexandria database"}, "ground_state": {"method": "r²SCAN+rVV10", "program": "dft", "energy_above_hull_meV_per_atom": 65, "magnetic_order": "none"}, "notes_on_the_results": {"notes": ["Without the coupling, neither edge is a threefold level that lies clear of the other bands, so no split-off energy is given."]}, "run_times": {"this_property": ["r²SCAN single point, 2 runs (7 atoms): 3 s (96 k-points) and 7 s (360 k-points) on 4 vCPUs.", "r²SCAN single point with band energies, 2 runs (7 atoms, 96 k-points): 5 s (bands at 117 k-points) and 7 s (bands at 25 k-points) on 4 vCPUs.", "r²SCAN+SOC single point with band energies (7 atoms, 96 k-points, with a search for the band edges over many further k-points): 5 s on 16 vCPUs (Intel Xeon).", "Together these used 2.8 vCPU-minutes."]}}